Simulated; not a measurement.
{"formula": "InAsSe3", "space_group": "C2/m", "property": "relaxed structure and formation energy", "method": {"name": "r²SCAN+rVV10", "program": "dft", "known_error": "On crystals of molecules or chains in our tests, it missed measured formation enthalpies by 0.07 eV per atom and volumes by 3% on average. Its competing phases and elements may have used one too. Put on one zero, their energies agreed within 0.13 meV per atom in nine of ten, but about one magnetic run in fifty ended in another state."}, "notes": ["The hull is built from a list of measured and predicted phases of these elements, in the same method. Most of those were relaxed by a learned potential and then loosely by DFT, which in a few left the potential's cell as it was.", "A label such as Se1 counts that element's sites, in the structure's order.", "The formation energy is relative to fcc In, grey As and trigonal Se.", "Our list of phases has no other structure of this formula, so none was compared."], "caution": "Some of these results are doubtful; see the notes after them.", "values": {"formation_energy_eV_per_atom": -0.304, "energy_above_hull_meV_per_atom": 102, "cohesive_energy_eV_per_atom": 3.07, "band_gap_eV": 0.41, "gap_is_direct": true, "least_direct_gap_eV": 0.41, "density_g_per_cm3": 4.83, "volume_Å3_per_atom": 29.34, "magnetic_order": "none", "dimensions_of_bonding": 1, "is_polar": false, "nearest_neighbours_Å": {"As–Se": 2.44, "In–Se": 2.64}, "neighbours": {"In": "5 Se (1 at 2.64, 2 at 2.70 and 2 at 2.71 Å) [InSe₅ square pyramid]", "As": "3 Se (1 at 2.44 and 2 at 2.46 Å) [AsSe₃ trigonal pyramid]", "Se1": "2 As at 2.46 Å (97° apart)", "Se2": "3 In (1 at 2.64 and 2 at 2.70 Å)", "Se3": "1 As at 2.44 Å and 2 In at 2.71 Å"}, "shortest_distances_of_other_pairs_Å": {"In–In": 3.47}, "lowest_mixture_of_other_formulas": [{"formula": "As2Se3", "space_group": "P2_1/c", "share_of_atoms": 0.5, "formation_energy_eV_per_atom": -0.137, "structure_is_from": "the Materials Project"}, {"formula": "In2Se3", "space_group": "I4_1/amd", "share_of_atoms": 0.5, "formation_energy_eV_per_atom": -0.674, "structure_is_by_analogy": true}], "energy_above_that_mixture_meV_per_atom": 102}, "structure": {"cell": {"a": 16.908, "b": 3.679, "c": 10.614, "beta": 117.26}, "sites": [["In", "4i", 0.1568, 0, 0.3894], ["As", "4i", 0.441, 0, 0.2337], ["Se", "4i", 0.1451, 0, 0.9233], ["Se", "4i", 0.3182, 0, 0.4097], ["Se", "4i", 0.4313, 0, 0.8148]], "relaxed_in": "r²SCAN+rVV10", "before_relaxation": {"source": "a calculated one from the Alexandria database", "space_group": "C2/m", "cell": {"a": 16.911, "b": 3.739, "c": 12.008, "beta": 118.44}, "sites": [["In", "4i", 0.1572, 0, 0.3898], ["As", "4i", 0.4334, 0, 0.2267], ["Se", "4i", 0.1491, 0, 0.9202], ["Se", "4i", 0.3277, 0, 0.435], ["Se", "4i", 0.4307, 0, 0.799]]}}, "notes_on_the_results": {"notes": ["DFT reaches this structure both by itself and after a learned potential has taken the relaxation's first steps. No distortion of lower symmetry was looked for, except any that an order of spins or orbitals brings, so the crystal may be unstable against one.", "With a gap as narrow as this crystal's, r²SCAN+rVV10 can put the wrong valley lowest, as it does in Ge.", "Through its 5 Se, In shares edges with 4 In, and corners with 2 As. Through its 3 Se, As shares corners with 2 In and 2 As (As–Se–As 97°).", "The strongest bonds, judged by their lengths, form chains, and the shortest contact between those is As–Se at 3.37 Å.", "No moments survive from a start with parallel spins.", "The band gap is direct, at the zone-boundary point k = (1, 0, −0.5). The valence bands are as high at the zone-boundary point k = (1, 0, 0), to within 0.01 eV. Here k is in the reciprocal axes of the conventional cell.", "In r²SCAN+rVV10, a gap as narrow as this crystal's is often half the real one, or less."]}, "run_times": {"relaxation_and_ground_state": ["The learned potential PET-MAD, first guess at the structure, which DFT may not use (10 atoms): 18 s on 4 vCPUs (AMD EPYC).", "r²SCAN+rVV10 single point, 2 runs (10 atoms, 36 k-points, spin-polarised): 18 to 28 s each on 4 vCPUs (AMD EPYC).", "r²SCAN+rVV10 relaxation, 4 runs (10 atoms): from 9 s (36 k-points, 7 steps) to 32 s (81 k-points, 13 steps) on 16 vCPUs (AMD EPYC), summing to 66 s.", "r²SCAN+rVV10 single point with band energies, 2 runs (10 atoms, 81 k-points): 7 s (bands at 52 k-points) and 12 s (bands at 132 k-points) on 16 vCPUs (AMD EPYC).", "r²SCAN+rVV10 single point with band energies, 3 runs (10 atoms, 81 k-points, bands at 10 k-points): 11 to 15 s each on 4 vCPUs (AMD EPYC), summing to 38 s.", "Together these used 29 vCPU-minutes."]}}